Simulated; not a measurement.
{"series": "Gases in amorphous ZnSnO₃", "what_changes": "the gas", "about": "These values are gathered from the members' own records, and the series may have further members that aren't given here. A pair of members is compared in the methods that have both. The methods disagree on it if two put it in opposite orders, each by more than any stated margin, and it's otherwise too close to tell if one is within that margin. Signs are counted likewise. A percentage is null where the mean size is within the margin. Agreement between methods doesn't show that they're right.", "quantities": [{"quantity": "the energy of solution at the lowest site, above the free gas, in eV", "methods_and_checks": ["Plane-wave PAW DFT in VASP 6.6.1, at Γ, as medians over up to five periodic amorphous cells of about 100 to 150 atoms, each with one whole, neutral molecule or atom of the gas. The cells were quenched by a learned potential, or built by bond switching with an assumed chemistry, and then relaxed by DFT. A learned potential proposed the sites and paths, with N₂ standing in for O₂ and NO, and r²SCAN+rVV10 converged those that decide. The other methods are single points at its structures, and r²SCAN alone lacks long-range dispersion. There is no zero-point or thermal term. Only the whole gas is followed. One that reacts with a film may be held more tightly, or pass through in another form, which these values leave out. r²SCAN+rVV10's medians, with zero-point energy, were compared with measurements by marks that were set beforehand. For He, Ne, H₂, O₂, Ar and N₂ in plain, melt-quenched amorphous SiO₂ they're 0.07 eV from silica glass's heats of solution on average, and five bind too strongly. That passes the mark of 0.1 eV, but is 64% of their mean size, so it shows little more than that they're small. SiO₂ of ordinary density that was built by bond switching does the same. No other member was checked."], "members": [{"member": "Ne", "note": "In 3 of 5 cells, r²SCAN+rVV10 gives 0.24, 0.53 and 0.45. Doubts: a relaxation failed.", "r²SCAN+rVV10": 0.45, "rev-vdW-DF2": 0.7, "PBE0-D3(BJ)": 0.65, "r²SCAN": 0.61}, {"member": "Ar", "note": "In 3 of 5 cells, r²SCAN+rVV10 gives 1.44, 1.89 and 1.06. Doubts: a relaxation failed.", "r²SCAN+rVV10": 1.44, "rev-vdW-DF2": 1.65, "PBE0-D3(BJ)": 1.53, "r²SCAN": 1.79}, {"member": "H₂", "note": "In 3 of 5 cells, r²SCAN+rVV10 gives 0.10, 0.36 and 0.26. Doubts: the gas sometimes reacted with the film in the learned potential; a relaxation failed.", "r²SCAN+rVV10": 0.26, "rev-vdW-DF2": 0.37, "PBE0-D3(BJ)": 0.23, "r²SCAN": 0.39}, {"member": "H₂O", "note": "In 3 of 5 cells, r²SCAN+rVV10 gives -0.60, -0.52 and -0.59. Doubts: the gas sometimes reacted with the film in DFT, and often in the learned potential; a relaxation failed.", "r²SCAN+rVV10": -0.59, "rev-vdW-DF2": -0.38, "PBE0-D3(BJ)": -0.44, "r²SCAN": -0.28}, {"member": "O₂", "note": "In 3 of 5 cells, r²SCAN+rVV10 gives 0.87, 1.31 and 0.71. Doubts: a relaxation failed.", "r²SCAN+rVV10": 0.87, "rev-vdW-DF2": 1.21, "PBE0-D3(BJ)": 1.23, "r²SCAN": 1.23}], "agreement": {"margin": 0.05, "all methods but r²SCAN": {"on_each_member's_sign": {"agree": 5, "disagree": 0}, "on_each_pair's_order": {"agree": 10, "disagree": 0}}, "all methods": {"on_each_member's_sign": {"agree": 5, "disagree": 0}, "on_each_pair's_order": {"agree": 10, "disagree": 0}}, "rev-vdW-DF2 against r²SCAN+rVV10": {"on_each_member's_sign": {"agree": 5, "disagree": 0}, "on_each_pair's_order": {"agree": 10, "disagree": 0}, "mean_difference": 0.224, "mean_absolute_difference_as_percent_of_the_mean_size": 31.0, "mean_absolute_difference_in_changes_between_members_as_percent_of_their_mean_size": 10.7}, "PBE0-D3(BJ) against r²SCAN+rVV10": {"on_each_member's_sign": {"agree": 5, "disagree": 0}, "on_each_pair's_order": {"agree": 10, "disagree": 0}, "mean_difference": 0.154, "mean_absolute_difference_as_percent_of_the_mean_size": 23.0, "mean_absolute_difference_in_changes_between_members_as_percent_of_their_mean_size": 19.1}, "r²SCAN against r²SCAN+rVV10": {"on_each_member's_sign": {"agree": 5, "disagree": 0}, "on_each_pair's_order": {"agree": 10, "disagree": 0}, "mean_difference": 0.262, "mean_absolute_difference_as_percent_of_the_mean_size": 36.3, "mean_absolute_difference_in_changes_between_members_as_percent_of_their_mean_size": 13.9}}}, {"quantity": "the barrier to permeation, which is the highest energy on the lowest endless path minus the free gas's, in eV", "methods_and_checks": ["Plane-wave PAW DFT in VASP 6.6.1, at Γ, as medians over up to five periodic amorphous cells of about 100 to 150 atoms, each with one whole, neutral molecule or atom of the gas. The cells were quenched by a learned potential, or built by bond switching with an assumed chemistry, and then relaxed by DFT. A learned potential proposed the sites and paths, with N₂ standing in for O₂ and NO, and r²SCAN+rVV10 converged those that decide. The other methods are single points at its structures, and r²SCAN alone lacks long-range dispersion. There is no zero-point or thermal term. Only the whole gas is followed. One that reacts with a film may be held more tightly, or pass through in another form, which these values leave out. r²SCAN+rVV10's medians, with zero-point energy, were compared with measurements by marks that were set beforehand. Plain, melt-quenched amorphous SiO₂ passes, against silica glass. For He, Ne, H₂, O₂, Ar and N₂ the barriers to diffusion are off by 0.11 eV (14%) on average, and the permeabilities, at 200 to 1,000 °C, by a factor of 5. With Kr too, the permeabilities' activation energies are off by 0.16 eV (19%). Ar's barriers are too high, and O₂'s and N₂'s too low. SiO₂ of ordinary density that was built by bond switching is too open: its permeabilities are about 30 times too high, and their activation energies just miss their mark of 25%. A looser set of four barriers to diffusion, whose real films may differ from these cells, is off by 44%, and misses its mark of 35%. He's in amorphous ZrSiO₄ is within 1%, and water's is too low by under 10% in SiO₂ and by about a quarter in porous SiCOH, but H₂'s in hydrogenated carbon is six times too high. Against membranes that probably have pores or defects, with no mark, the activation energies of He and H₂ in SiC:H are six to eight times too high, and in the most methylated SiCOH, He's is about 20% too high and CO₂'s a third of the measured one. So a deposited film may pass a gas far more easily than these cells do. No other member was checked."], "members": [{"member": "Ne", "note": "In 3 of 5 cells, r²SCAN+rVV10 gives 2.55, 2.10 and 1.98. Doubts: a relaxation failed; a lower path may have been missed.", "r²SCAN+rVV10": 2.1, "rev-vdW-DF2": 2.28, "PBE0-D3(BJ)": 2.42, "r²SCAN": 2.28}, {"member": "Ar", "note": "In 3 of 5 cells, r²SCAN+rVV10 gives 4.21, 4.09 and 3.60. Doubts: a relaxation failed; a cell's value may be too low; a lower path may have been missed.", "r²SCAN+rVV10": 4.09, "rev-vdW-DF2": 4.22, "PBE0-D3(BJ)": 4.28, "r²SCAN": 4.44}, {"member": "H₂", "note": "In 3 of 5 cells, r²SCAN+rVV10 gives 1.66, 1.83 and 1.61. Doubts: the gas sometimes reacted with the film in DFT; a cell's value may be too low; a lower path may have been missed; in DFT the gas reacts on its path; a relaxation failed.", "r²SCAN+rVV10": 1.66, "rev-vdW-DF2": 1.71, "PBE0-D3(BJ)": 1.58, "r²SCAN": 1.79}, {"member": "H₂O", "note": "In 1 of 5 cells, r²SCAN+rVV10 gives 2.55. Doubts: the gas often reacted with the film in DFT; the cells with no path may be the higher ones; a relaxation failed.", "r²SCAN+rVV10": 2.55, "rev-vdW-DF2": 2.81, "PBE0-D3(BJ)": 2.61, "r²SCAN": 2.82}, {"member": "O₂", "note": "In 3 of 5 cells, r²SCAN+rVV10 gives 3.09, 3.17 and 2.52. Doubts: the gas is partly an ion; spin has passed to the film; a cell's value is only a lower bound; a cell's value may be too low; a lower path may have been missed; a relaxation failed.", "r²SCAN+rVV10": 3.09, "rev-vdW-DF2": 3.1, "PBE0-D3(BJ)": 3.84, "r²SCAN": 3.49}], "agreement": {"margin": 0.05, "all methods but r²SCAN": {"on_each_member's_sign": {"agree": 5, "disagree": 0}, "on_each_pair's_order": {"agree": 10, "disagree": 0}}, "all methods": {"on_each_member's_sign": {"agree": 5, "disagree": 0}, "on_each_pair's_order": {"agree": 10, "disagree": 0}}, "rev-vdW-DF2 against r²SCAN+rVV10": {"on_each_member's_sign": {"agree": 5, "disagree": 0}, "on_each_pair's_order": {"agree": 10, "disagree": 0}, "mean_difference": 0.126, "mean_absolute_difference_as_percent_of_the_mean_size": 4.7, "mean_absolute_difference_in_changes_between_members_as_percent_of_their_mean_size": 10.8}, "PBE0-D3(BJ) against r²SCAN+rVV10": {"on_each_member's_sign": {"agree": 5, "disagree": 0}, "on_each_pair's_order": {"agree": 10, "disagree": 0}, "mean_difference": 0.248, "mean_absolute_difference_as_percent_of_the_mean_size": 10.4, "mean_absolute_difference_in_changes_between_members_as_percent_of_their_mean_size": 32.8}, "r²SCAN against r²SCAN+rVV10": {"on_each_member's_sign": {"agree": 5, "disagree": 0}, "on_each_pair's_order": {"agree": 10, "disagree": 0}, "mean_difference": 0.266, "mean_absolute_difference_as_percent_of_the_mean_size": 9.9, "mean_absolute_difference_in_changes_between_members_as_percent_of_their_mean_size": 12.1}}}, {"quantity": "the barrier to diffusion, which is the highest energy on the lowest endless path minus the lowest site's, in eV", "methods_and_checks": ["Plane-wave PAW DFT in VASP 6.6.1, at Γ, as medians over up to five periodic amorphous cells of about 100 to 150 atoms, each with one whole, neutral molecule or atom of the gas. The cells were quenched by a learned potential, or built by bond switching with an assumed chemistry, and then relaxed by DFT. A learned potential proposed the sites and paths, with N₂ standing in for O₂ and NO, and r²SCAN+rVV10 converged those that decide. The other methods are single points at its structures, and r²SCAN alone lacks long-range dispersion. There is no zero-point or thermal term. Only the whole gas is followed. One that reacts with a film may be held more tightly, or pass through in another form, which these values leave out. r²SCAN+rVV10's medians, with zero-point energy, were compared with measurements by marks that were set beforehand. Plain, melt-quenched amorphous SiO₂ passes, against silica glass. For He, Ne, H₂, O₂, Ar and N₂ the barriers to diffusion are off by 0.11 eV (14%) on average, and the permeabilities, at 200 to 1,000 °C, by a factor of 5. With Kr too, the permeabilities' activation energies are off by 0.16 eV (19%). Ar's barriers are too high, and O₂'s and N₂'s too low. SiO₂ of ordinary density that was built by bond switching is too open: its permeabilities are about 30 times too high, and their activation energies just miss their mark of 25%. A looser set of four barriers to diffusion, whose real films may differ from these cells, is off by 44%, and misses its mark of 35%. He's in amorphous ZrSiO₄ is within 1%, and water's is too low by under 10% in SiO₂ and by about a quarter in porous SiCOH, but H₂'s in hydrogenated carbon is six times too high. Against membranes that probably have pores or defects, with no mark, the activation energies of He and H₂ in SiC:H are six to eight times too high, and in the most methylated SiCOH, He's is about 20% too high and CO₂'s a third of the measured one. So a deposited film may pass a gas far more easily than these cells do. No other member was checked."], "members": [{"member": "Ne", "note": "In 3 of 5 cells, r²SCAN+rVV10 gives 2.31, 1.57 and 1.52. Doubts: a relaxation failed; a lower path may have been missed.", "r²SCAN+rVV10": 1.57, "rev-vdW-DF2": 1.58, "PBE0-D3(BJ)": 1.7, "r²SCAN": 1.59}, {"member": "Ar", "note": "In 3 of 5 cells, r²SCAN+rVV10 gives 2.77, 2.20 and 2.54. Doubts: a relaxation failed; a cell's value may be too low; a lower path may have been missed.", "r²SCAN+rVV10": 2.54, "rev-vdW-DF2": 2.53, "PBE0-D3(BJ)": 2.5, "r²SCAN": 2.53}, {"member": "H₂", "note": "In 3 of 5 cells, r²SCAN+rVV10 gives 1.56, 1.47 and 1.35. Doubts: the gas sometimes reacted with the film in DFT; a cell's value may be too low; a lower path may have been missed; in DFT the gas reacts on its path; a relaxation failed.", "r²SCAN+rVV10": 1.47, "rev-vdW-DF2": 1.4, "PBE0-D3(BJ)": 1.45, "r²SCAN": 1.45}, {"member": "H₂O", "note": "In 1 of 5 cells, r²SCAN+rVV10 gives 3.14. Doubts: the gas often reacted with the film in DFT; the cells with no path may be the higher ones; a relaxation failed.", "r²SCAN+rVV10": 3.14, "rev-vdW-DF2": 3.24, "PBE0-D3(BJ)": 2.96, "r²SCAN": 3.1}, {"member": "O₂", "note": "In 3 of 5 cells, r²SCAN+rVV10 gives 2.22, 1.86 and 1.82. Doubts: the gas is partly an ion; spin has passed to the film; a cell's value is only a lower bound; a cell's value may be too low; a lower path may have been missed; a relaxation failed.", "r²SCAN+rVV10": 1.86, "rev-vdW-DF2": 1.75, "PBE0-D3(BJ)": 2.01, "r²SCAN": 1.89}], "agreement": {"margin": 0.05, "all methods but r²SCAN": {"on_each_member's_sign": {"agree": 5, "disagree": 0}, "on_each_pair's_order": {"agree": 10, "disagree": 0}}, "all methods": {"on_each_member's_sign": {"agree": 5, "disagree": 0}, "on_each_pair's_order": {"agree": 10, "disagree": 0}}, "rev-vdW-DF2 against r²SCAN+rVV10": {"on_each_member's_sign": {"agree": 5, "disagree": 0}, "on_each_pair's_order": {"agree": 10, "disagree": 0}, "mean_difference": -0.016, "mean_absolute_difference_as_percent_of_the_mean_size": 2.8, "mean_absolute_difference_in_changes_between_members_as_percent_of_their_mean_size": 11.6}, "PBE0-D3(BJ) against r²SCAN+rVV10": {"on_each_member's_sign": {"agree": 5, "disagree": 0}, "on_each_pair's_order": {"agree": 10, "disagree": 0}, "mean_difference": 0.008, "mean_absolute_difference_as_percent_of_the_mean_size": 4.9, "mean_absolute_difference_in_changes_between_members_as_percent_of_their_mean_size": 19.3}, "r²SCAN against r²SCAN+rVV10": {"on_each_member's_sign": {"agree": 5, "disagree": 0}, "on_each_pair's_order": {"agree": 10, "disagree": 0}, "mean_difference": -0.004, "mean_absolute_difference_as_percent_of_the_mean_size": 1.1, "mean_absolute_difference_in_changes_between_members_as_percent_of_their_mean_size": 4.2}}}]}